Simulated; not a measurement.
{"material": "amorphous SiO₂/largely crystalline HfO₂ with an oxide layer of 75% Sc and 25% Al", "family": "dipole layers between amorphous silica and largely crystalline hafnia", "design": {"dopant": "Sc", "codopant": "Al", "share": 25}, "added_cations_1e14_per_cm2": {"Al": 1.81, "Sc": 5.44}, "method": "Learned potentials made this structure. NEP89 quenched the two films, and PET-MAD relaxed them, and then, with every mass set to 25 u, melted the middle of the stack at 5000 K, held it at 3200 K for 4.5 ps, cooled it to 1400 K in 9 ps and then to 100 K, and relaxed it. r²SCAN at 500 eV (PAW, Γ point, dipole correction) then relaxed it for up to 12 steps, towards 0.12 eV/Å. Atoms tagged 0 stayed where the potentials put them, and those tagged 2 moved as one body. The undoped stacks' and crystalline oxides' values were calculated beforehand in the DFT code, with the same PAW files. A threshold shift is the vacuum step of a blank, which is the same stack with a layer of HfO₂, less this stack's.", "check_against_measurements": "This method missed its check: for six elements, differences between mean shifts were 0.32 V off, where 0.25 was allowed and predicting no change gives 0.44. That supports a large change's direction, and not its size. The other quantities are unchecked. Measured with Al alone, in other stacks: +40 mV for each 10¹⁴/cm² (Suarez-Segovia et al., IEEE Electron Device Letters), and +0.12 V for 0.56 nm of its oxide (Zheng et al., IEEE Transactions on Electron Devices, 2022). Measured with Sc alone, in other stacks: −0.05 V for a whole film of its oxide, with fixed charge taken out (Adachi et al., ECS Transactions 11(4), 157, 2007).", "limits": "There is no silicon channel, gate metal or fixed charge, and the layer was put at the interface by hand. The potentials have no explicit long-range electrostatics. PET-MAD's energies favour large dipoles more than r²SCAN's do, so it probably exaggerates differences between layers. The slab's free faces can set its gap. The melt's height is fixed by an assumed volume for each oxide, which the added thickness mostly repeats.", "note": "This is one small glass. Its step scatters from glass to glass by 0.6 to 1.2 V, depending on the layer, so only the mean of many is a prediction. A state's shares are as the DFT code divides it among the atoms, and another division would give other shares.", "zero_of_the_shifts": "The blank only adds HfO₂ to HfO₂, which should shift nothing, yet its vacuum step lies 0.26 ± 0.05 V from that of the stack with no layer, for an unknown cause. So the zero of these shifts is unsure by about that much, and those from the blank were mostly more negative than the measured ones. This layer's mean shift is negative from the blank and positive from the stack with no layer, so the calculation doesn't show which way it moves a threshold.", "threshold_shift_of_all_cells_V": {"mean": -0.063, "standard_error": 0.067, "cells": 127, "mean_from_the_stack_with_no_layer": 0.198}, "r2SCAN": {"vacuum_step_hafnia_less_silica_eV": -1.941, "slab_gap_eV": 3.625, "highest_filled_state_shares": {"O": 0.94, "Si": 0.02, "Hf": 0.0, "Sc": 0.03, "Al": 0.01}, "lowest_empty_state_shares": {"O": 0.4, "Si": 0.0, "Hf": 0.59, "Sc": 0.01, "Al": 0.0}, "threshold_shift_V": 0.417, "largest_force_left_eV_per_angstrom": 0.085, "dopants": {"Al": {"effective_coordination_number": 4.09, "oxygen_bond_angstrom": 1.797, "share_of_its_oxygens_on_Si": 0.44, "share_of_its_oxygens_on_Hf": 0.44}, "Sc": {"effective_coordination_number": 5.25, "oxygen_bond_angstrom": 2.089, "share_of_its_oxygens_on_Si": 0.44, "share_of_its_oxygens_on_Hf": 0.67}}, "Si_O_Si_bridges": 39, "oxygens_on_one_Si": 18, "O_O_bonds": 0}, "structure_from_the_learned_potentials": {"cell_angstrom": [10.5, 10.5, 29.0], "elements": "O Si Si O O O Si O O O O Si O Si Si O Si Si O O O Si Si O O O O O O O O O Si O O O Si Si O O O Si O O O O Si O Si O Si O O O O Si O O Si Si O O Si Si O O Si O Si O O O Hf O O Hf O O Hf O O O Hf Hf Hf O O Hf O O Hf O O Hf O O O Hf O O O O O O Hf Hf O O O O O O O O O O O Hf Hf O O O O O O Hf Hf O O Hf O O Hf Hf Hf O O O O Hf O Hf Hf Hf O Sc Sc O Al O O Sc O O O Al O Sc O O O Sc O Sc", "tags": "11011110011110101111101110110111100101000000001100000110011111001001000012212211222112212211122211111112211121121222122111212212221122222111122111111111111111111111", "positions_angstrom": [[0.589, 3.493, 14.607], [2.129, 8.35, 9.51], [0.545, 3.571, 8.996], [0.525, 1.793, 12.594], [0.073, 4.701, 10.078], [9.023, 2.719, 11.206], [7.027, 3.047, 14.217], [4.433, 6.752, 5.409], [5.133, 9.379, 5.905], [9.695, 0.356, 10.738], [4.845, 5.488, 9.651], [9.687, 5.768, 10.915], [6.856, 3.21, 12.631], [8.955, 9.348, 7.046], [5.968, 7.153, 15.854], [5.259, 4.156, 5.465], [1.041, 7.822, 12.213], [0.346, 10.26, 16.666], [4.761, 9.169, 12.299], [5.064, 0.606, 10.598], [8.546, 5.108, 11.857], [8.358, 6.497, 8.299], [3.953, 10.054, 11.222], [5.856, 2.905, 15.412], [8.153, 3.977, 14.959], [4.256, 7.725, 7.847], [8.938, 6.665, 9.79], [0.004, 6.607, 11.994], [6.817, 6.023, 8.223], [2.14, 4.005, 12.488], [0.628, 8.8, 13.431], [5.285, 8.03, 17.064], [6.195, 0.342, 9.496], [9.848, 2.943, 8.022], [9.446, 10.3, 8.26], [5.168, 7.443, 14.483], [4.066, 5.213, 5.843], [1.58, 2.854, 13.417], [5.896, 3.523, 7.876], [5.955, 1.586, 5.95], [10.474, 4.151, 5.732], [6.244, 3.152, 6.33], [1.408, 8.662, 8.083], [2.59, 8.597, 5.842], [10.284, 9.016, 6.12], [8.441, 7.936, 7.62], [7.81, 3.739, 11.446], [0.9, 2.308, 9.962], [6.064, 0.06, 6.564], [7.864, 3.404, 6.143], [1.165, 8.214, 6.55], [2.559, 4.74, 5.396], [1.379, 4.453, 7.899], [7.482, 1.386, 9.372], [2.679, 0.164, 11.961], [1.242, 4.994, 6.347], [0.971, 6.608, 6.378], [2.57, 6.753, 9.488], [10.332, 1.801, 11.112], [8.576, 0.143, 9.581], [7.296, 9.61, 9.835], [6.965, 4.054, 10.122], [9.262, 3.897, 6.807], [3.867, 6.323, 8.636], [3.422, 9.24, 9.893], [5.434, 0.229, 8.063], [4.122, 8.143, 6.248], [1.105, 8.506, 10.743], [6.134, 4.733, 8.937], [9.126, 5.378, 7.449], [7.634, 10.082, 6.406], [3.843, 5.244, 7.442], [9.287, 2.316, 18.785], [5.585, 7.717, 21.788], [5.584, 10.441, 21.594], [9.52, 2.41, 15.448], [9.084, 7.717, 21.786], [7.336, 5.231, 23.549], [2.169, 7.506, 18.941], [4.883, 4.546, 13.764], [9.087, 10.44, 21.595], [0.334, 2.79, 23.599], [9.084, 3.938, 23.176], [9.097, 5.557, 19.399], [5.893, 0.004, 19.508], [3.834, 5.232, 23.549], [9.082, 2.466, 21.786], [9.305, 7.223, 16.567], [3.834, 8.04, 23.601], [7.334, 2.789, 23.604], [9.316, 9.491, 19.517], [8.022, 3.816, 19.031], [5.636, 3.924, 18.15], [9.086, 9.187, 23.178], [0.335, 8.039, 23.601], [0.335, 10.482, 23.552], [3.868, 3.95, 19.876], [1.828, 4.25, 19.711], [2.396, 7.184, 12.87], [2.1, 2.402, 18.8], [3.49, 9.277, 18.924], [8.745, 5.484, 17.378], [0.901, 9.041, 19.483], [0.333, 5.232, 23.549], [2.085, 3.937, 23.176], [1.539, 4.512, 16.27], [1.906, 5.404, 18.088], [0.175, 8.734, 16.176], [7.334, 10.48, 23.551], [9.652, 0.062, 17.789], [0.096, 0.682, 15.349], [9.086, 5.191, 21.592], [3.82, 6.616, 19.869], [2.085, 10.44, 21.594], [5.585, 5.191, 21.593], [5.585, 2.466, 21.789], [7.396, 1.259, 19.878], [5.585, 3.938, 23.176], [7.334, 6.602, 22.076], [2.808, 5.565, 15.049], [8.05, 2.096, 17.013], [0.544, 6.336, 19.994], [2.085, 2.466, 21.786], [0.1, 1.023, 19.952], [3.835, 2.79, 23.602], [3.834, 1.351, 22.077], [5.36, 5.303, 19.546], [7.335, 8.039, 23.603], [2.084, 5.191, 21.593], [2.085, 9.187, 23.177], [10.386, 3.803, 19.677], [5.301, 10.115, 15.244], [0.334, 6.601, 22.075], [5.585, 9.188, 23.178], [0.333, 1.351, 22.076], [2.084, 7.718, 21.785], [3.834, 10.481, 23.552], [3.969, 1.107, 19.971], [10.414, 3.089, 17.104], [2.07, 0.348, 19.389], [7.215, 6.22, 19.953], [7.334, 1.352, 22.078], [3.834, 6.602, 22.075], [3.86, 9.396, 16.834], [5.183, 0.682, 17.665], [7.297, 4.111, 17.031], [1.765, 7.514, 15.02], [9.319, 7.675, 18.532], [4.645, 9.026, 13.992], [2.998, 9.258, 14.829], [2.527, 7.808, 17.006], [6.44, 0.993, 15.994], [7.319, 9.192, 19.389], [7.759, 1.557, 14.455], [0.358, 6.162, 15.765], [4.561, 4.399, 15.457], [7.549, 7.541, 15.756], [4.076, 2.619, 18.317], [3.393, 3.566, 16.551], [2.533, 1.83, 14.173], [1.844, 0.056, 17.288], [1.744, 0.081, 13.646], [5.796, 5.55, 16.215], [3.406, 5.41, 12.996]]}, "structure_after_r2SCAN": {"cell_angstrom": [10.5, 10.5, 29.0], "elements": "O Si Si O O O Si O O O O Si O Si Si O Si Si O O O Si Si O O O O O O O O O Si O O O Si Si O O O Si O O O O Si O Si O Si O O O O Si O O Si Si O O Si Si O O Si O Si O O O Hf O O Hf O O Hf O O O Hf Hf Hf O O Hf O O Hf O O Hf O O O Hf O O O O O O Hf Hf O O O O O O O O O O O Hf Hf O O O O O O Hf Hf O O Hf O O Hf Hf Hf O O O O Hf O Hf Hf Hf O Sc Sc O Al O O Sc O O O Al O Sc O O O Sc O Sc", "tags": "11011110011110101111101110110111100101000000001100000110011111001001000012212211222112212211122211111112211121121222122111212212221122222111122111111111111111111111", "positions_angstrom": [[0.653, 3.529, 14.49], [2.135, 8.357, 9.499], [0.545, 3.571, 8.996], [0.563, 1.792, 12.563], [0.074, 4.697, 10.077], [9.065, 2.727, 11.183], [7.058, 3.064, 14.126], [4.433, 6.752, 5.409], [5.133, 9.379, 5.905], [9.701, 0.353, 10.735], [4.844, 5.483, 9.654], [9.695, 5.772, 10.909], [6.867, 3.178, 12.545], [8.955, 9.348, 7.046], [6.043, 7.184, 15.781], [5.259, 4.156, 5.465], [1.081, 7.798, 12.186], [0.411, 10.266, 16.575], [4.799, 9.164, 12.217], [5.072, 0.636, 10.579], [8.553, 5.108, 11.845], [8.358, 6.497, 8.299], [3.969, 10.067, 11.177], [5.922, 2.934, 15.348], [8.208, 3.995, 14.84], [4.256, 7.725, 7.847], [8.95, 6.674, 9.787], [0.039, 6.589, 11.984], [6.817, 6.023, 8.223], [2.251, 3.972, 12.396], [0.695, 8.766, 13.416], [5.4, 8.084, 17.001], [6.206, 0.353, 9.486], [9.848, 2.943, 8.022], [9.446, 10.3, 8.26], [5.204, 7.472, 14.434], [4.066, 5.213, 5.843], [1.65, 2.854, 13.336], [5.896, 3.523, 7.876], [5.955, 1.586, 5.95], [10.474, 4.151, 5.732], [6.244, 3.152, 6.33], [1.408, 8.662, 8.083], [2.59, 8.597, 5.842], [10.284, 9.016, 6.12], [8.441, 7.936, 7.62], [7.842, 3.738, 11.403], [0.928, 2.306, 9.948], [6.064, 0.06, 6.564], [7.864, 3.404, 6.143], [1.165, 8.214, 6.55], [2.559, 4.74, 5.396], [1.379, 4.453, 7.899], [7.496, 1.394, 9.364], [2.702, 0.173, 11.93], [1.242, 4.994, 6.347], [0.971, 6.608, 6.378], [2.576, 6.76, 9.49], [10.36, 1.793, 11.087], [8.58, 0.144, 9.58], [7.296, 9.618, 9.83], [7.011, 4.06, 10.081], [9.262, 3.897, 6.807], [3.867, 6.323, 8.636], [3.424, 9.259, 9.857], [5.434, 0.229, 8.063], [4.122, 8.143, 6.248], [1.115, 8.51, 10.733], [6.134, 4.733, 8.937], [9.126, 5.378, 7.449], [7.634, 10.082, 6.406], [3.843, 5.244, 7.442], [9.397, 2.335, 18.662], [5.694, 7.737, 21.667], [5.692, 10.46, 21.474], [9.587, 2.428, 15.31], [9.193, 7.737, 21.666], [7.445, 5.251, 23.428], [2.261, 7.518, 18.826], [4.991, 4.57, 13.682], [9.196, 10.46, 21.474], [0.442, 2.81, 23.478], [9.193, 3.958, 23.055], [9.201, 5.569, 19.27], [6.005, 0.015, 19.398], [3.942, 5.251, 23.429], [9.191, 2.486, 21.666], [9.395, 7.221, 16.439], [3.942, 8.059, 23.48], [7.443, 2.809, 23.484], [9.423, 9.488, 19.412], [8.14, 3.834, 18.9], [5.761, 3.912, 18.074], [9.194, 9.207, 23.057], [0.444, 8.059, 23.48], [0.444, 10.502, 23.431], [3.974, 3.981, 19.766], [1.936, 4.264, 19.6], [2.455, 7.16, 12.798], [2.203, 2.426, 18.686], [3.568, 9.3, 18.812], [8.842, 5.49, 17.247], [0.993, 9.06, 19.375], [0.442, 5.252, 23.429], [2.194, 3.957, 23.055], [1.621, 4.486, 16.187], [2.003, 5.414, 17.978], [0.265, 8.736, 16.104], [7.443, 10.5, 23.431], [9.726, 0.077, 17.697], [0.142, 0.679, 15.253], [9.195, 5.211, 21.471], [3.92, 6.643, 19.755], [2.194, 10.46, 21.474], [5.694, 5.211, 21.472], [5.694, 2.486, 21.668], [7.489, 1.288, 19.759], [5.694, 3.958, 23.055], [7.443, 6.622, 21.955], [2.92, 5.532, 14.956], [8.153, 2.11, 16.893], [0.652, 6.366, 19.878], [2.194, 2.485, 21.666], [0.209, 1.052, 19.838], [3.943, 2.81, 23.481], [3.943, 1.371, 21.957], [5.463, 5.324, 19.424], [7.444, 8.059, 23.482], [2.192, 5.211, 21.472], [2.194, 9.207, 23.056], [10.494, 3.828, 19.558], [5.384, 10.136, 15.143], [0.442, 6.621, 21.954], [5.694, 9.207, 23.057], [0.442, 1.371, 21.956], [2.193, 7.737, 21.664], [3.943, 10.501, 23.432], [4.075, 1.124, 19.856], [10.507, 3.1, 16.971], [2.17, 0.371, 19.274], [7.321, 6.226, 19.837], [7.442, 1.371, 21.957], [3.943, 6.622, 21.954], [3.96, 9.424, 16.735], [5.283, 0.702, 17.56], [7.381, 4.128, 16.91], [1.877, 7.498, 14.948], [9.422, 7.682, 18.401], [4.706, 9.047, 13.908], [3.069, 9.29, 14.749], [2.651, 7.812, 16.898], [6.533, 1.012, 15.897], [7.425, 9.201, 19.325], [7.812, 1.579, 14.354], [0.479, 6.163, 15.689], [4.602, 4.468, 15.369], [7.625, 7.55, 15.656], [4.193, 2.635, 18.205], [3.485, 3.582, 16.471], [2.579, 1.839, 14.132], [1.91, 0.078, 17.182], [1.773, 0.079, 13.618], [5.843, 5.59, 16.165], [3.505, 5.398, 12.88]]}, "run_times": ["melt and quench of 2 cells with the learned potential PET-MAD, 64 runs (164 atoms): 2,057 to 5,938 s each on 4 vCPUs (AMD EPYC, Intel Xeon).", "r²SCAN relaxation, 128 runs (164 atoms): 103 to 852 s each on 16 vCPUs (AMD EPYC, Intel Xeon).", "HSE06 single point, 4 runs (164 atoms): 403 to 654 s each on 16 vCPUs (AMD EPYC)."]}